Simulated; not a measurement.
{"fragment": "Rh(cyclo[CCHCHCHCH])(CO)2", "formula": "RhC7H4O2", "covered_by": "CO*, 9 in the cell, or 5.7 a nm²", "face": "Rh(111)", "about": "Part of a network of reactions for the thermal atomic layer deposition of Rh on itself. The slab was cut from the crystal at rev-vdW-DF2's lattice (a = 3.811 Å), and is 6.6 Å thick, with its lowest 50% of atoms held. In rev-vdW-DF2's tests of this slab with Cl, CO and an adatom, a finer k-mesh than the energies' moved an energy of adsorption by up to 0.01 eV (0.6%), a wider cell (where the site was the same) by 0.04 eV (2.1%), and more held layers by 0.06 eV (3.0%), where the percentages are of those energies' mean size. The clean slab has no moment in rev-vdW-DF2, but r²SCAN+rVV10 has a magnetic state that is 3 meV an atom lower, which isn't used.", "method": "Plane-wave PAW DFT in our DFT code. rev-vdW-DF2 made the structures and vibrations, from starts that learned potentials proposed, and r²SCAN+rVV10, optB88-vdW and RPBE are single points on those structures. optB88-vdW is close kin to rev-vdW-DF2, so their agreement shows little. RPBE has no dispersion, so it binds large fragments too weakly, to the slab and to each other. A star marks what is adsorbed. Energies are electronic, with no zero-point energy unless they say so. PET-MAD ran with D3 dispersion. The slab is Rh100, with its lowest 50 atoms held, in a cell of 1.57 nm² by 22.5 Å, with a dipole correction. Its k-mesh is 2×2 shifted for structures and 3×3 for energies, which are extrapolated from a Gaussian smearing of 0.2 eV. Each energy had a search for lower electronic states. rev-vdW-DF2's also tested for a magnet, and the other methods have spin only where it found one. In a bond or a structure the slab's atoms are marked (s) and the layer's (l), and z is from the slab's highest atom under the layer alone. Atoms count as bonded within 1.22 times the sum of their covalent radii plus 0.1 Å, and hollows of different stacking aren't told apart. Wavenumbers are with the slab held still, so by the reduced mass the stretch of a bond to one of its atoms is too low, by up to about half where that atom is much the lighter. The layer is held still too, so the stretch of a heavy atom's bond to one of its light atoms can be several times too low. The layer's copies are spectators, and whatever the equation names is added to them. Every structure has that same count, which stay whole on the slab but are arranged anew, and its energy is taken against the layer alone, as its own search arranged it, which needn't be the lowest way. What is added can squeeze the spectators into the rest of a small cell, which can cost more than on a wide face at this coverage. Only a metal atom that is added, bare or in a complex, may bond to spectators, and not if one of its ligands is their like. Any other bond to one counts as another species, and so as another step. Whether such a layer would form, or last at a process's temperature, isn't tested here.", "the_layer_alone_in_rev-vdW-DF2": {"copies_by_their_bonds": {"C to 3 Rh": 9}}, "known_errors": ["Against 9 binding energies of H, O and small molecules on Ru, Rh and Ir, derived from measurements, the mean absolute error was 0.33 eV (29% of the mean size) in rev-vdW-DF2, 0.49 (43%) in r²SCAN+rVV10, 0.33 (29%) in optB88-vdW and 0.29 (25%) in RPBE. In rev-vdW-DF2, all of them were too strong. RPBE's error is mostly that of NH₃ and two alkanes, which it binds too weakly or not at all. In rev-vdW-DF2, 7 differences between them of over 0.2 eV (0.61 on average) were 25% off, and 100% had the right sign. So rev-vdW-DF2 missed our pass mark (0.2 eV and 25%, with differences under 50% off and 85% right in sign). Trends between faces are barely tested. No measured case had a halogen, a precursor or a large ligand, or was on Mo or a compound.", "In all 26 whole reactions that were checked against tabulated enthalpies (of metal halides, carbonyls and RuO₄), all four methods put the way from the gaseous precursor to the film too far uphill, by a mean 1.6 to 1.9 eV a molecule (47% to 57% of the mean size). Their spread doesn't show this error, and how it's shared among the steps is unknown.", "That check is of clean faces. Among spectators only two values were checked, water's binding among O on Ru and CO's barrier to burning among O on Rh (with 0.44 of a layer, against the measured 0.5), and the mean absolute error was 0.18 eV (20% of the mean size) in rev-vdW-DF2, 0.33 (37%) in r²SCAN+rVV10, 0.18 (21%) in optB88-vdW and 0.27 (30%) in RPBE. These are too few for a pass.", "A lower arrangement may exist. A fragment that is no step's reactant has seldom had such a start.", "Of 161 random states and tops on covered faces, a search twice as long from another seed found one lower by over 0.1 eV for 29 (18%), by 1.12 eV at most, and only a higher one for 25. It found one for 1 of the 2 that had none.", "In 14 random cases with no spin in the narrower cells, VASP's r²SCAN+rVV10 gave the saddles' heights over their two ends within 0.008 eV of this program's on average (1.0% of their mean size), and 0.04 eV at worst."], "search": "The learned potential PET-MAD relaxed 56 starts, and then 32 changes to the lowest. Some were set aside, as it broke up (4 starts); it bonded to a spectator (1 start). Another learned potential relaxed the lowest again. DFT relaxed 4 of the proposed structures.", "reaction": "Rh(solid) + 7 CH4(g) + 2 H2O(g) → Rh(cyclo[CCHCHCHCH])(CO)2* + 14 H2(g)", "its_energy_eV": {"covered": {"rev-vdW-DF2": 6.87, "r²SCAN+rVV10": 7.45, "optB88-vdW": 6.68, "RPBE": 10.19, "range": "3.51 eV, 45% of their mean size (0.77 eV without RPBE)", "signs": "agree"}, "clean": {"rev-vdW-DF2": 6.62, "r²SCAN+rVV10": 7.31, "optB88-vdW": 6.6, "RPBE": 9.43}}, "rise_from_the_clean_face_eV": {"rev-vdW-DF2": 0.24, "r²SCAN+rVV10": 0.14, "optB88-vdW": 0.09, "RPBE": 0.76, "range": "0.67 eV, 218% of their mean size (0.15 eV without RPBE)", "signs": "agree"}, "in_rev-vdW-DF2": {"bonded": "Rh to 2 Rh; C to 1 Rh (×6); C to 3 Rh", "bonded_on_the_clean_face": "Rh to 3 Rh; C to 1 Rh (×6); C to 3 Rh", "bonds_to_the_slab_Å": {"Rh1–Rh(s)": [2.54, 2.69], "C2–Rh(s)": [2.19], "C3–Rh(s)": [2.21], "C5–Rh(s)": [2.22], "C7–Rh(s)": [2.26], "C9–Rh(s)": [2.13], "C11–Rh(s)": [2.0], "C13–Rh(s)": [2.02, 2.05, 2.08]}, "own_bonds_Å": {"Rh1–C2": 1.98, "C2–C3": 1.44, "C3–C5": 1.48, "C5–C7": 1.43, "C2–C9": 1.49, "C7–C9": 1.47, "Rh1–C11": 1.97, "C11–O12": 1.18, "Rh1–O14": 2.22, "C13–O14": 1.24}, "bader_charge_e": -0.26, "bader_charges_e": {"Rh1": 0.51, "C2": -0.15, "C3": -0.09, "C5": -0.08, "C7": -0.08, "C9": -0.1, "C11": 0.83, "O12": -1.06, "C13": 0.6, "O14": -1.07}, "work_function_eV": {"the_layer_alone": 6.86, "with_it": 6.19}, "wavenumbers_cm-1": "68 88 108 134 159 193 207 253 283 293 301 342 359 370 388 413 445 455 481 563 592 754 769 812 823 863 908 957 961 998 1039 1141 1223 1267 1293 1355 1474 1802 3052 3097 3102 3113", "to_the_nearest_spectators_Å": ["H8–O(l) 2.59", "H6–O(l) 2.65", "H6–O(l) 2.76"], "structure_Å": "Rh1 0.00 0.00 2.14; C2 0.43 -1.92 1.96; C3 -0.48 -3.04 2.03; H4 -1.50 -2.99 2.41; C5 0.31 -4.28 2.10; H6 -0.07 -5.20 2.54; C7 1.70 -3.92 2.08; H8 2.50 -4.55 2.49; C9 1.82 -2.46 1.95; H10 2.63 -1.93 2.46; C11 -1.94 -0.31 2.02; O12 -2.76 -0.55 2.83; C13 2.37 0.77 1.23; O14 2.09 0.69 2.43; Rh(s) -1.70 -0.01 0.06; Rh(s) 1.04 0.01 -0.17; Rh(s) -0.32 -2.35 -0.06; Rh(s) 1.05 -4.64 0.04; Rh(s) 2.38 -2.35 -0.10; Rh(s) 3.76 0.00 -0.03; Rh(s) 2.39 2.34 -0.07; O(l) 4.95 -5.35 2.57; O(l) 1.09 -7.59 2.53; O(l) -2.82 -5.45 2.53"}, "doubts": ["Some of these results are doubtful; see the notes after them."], "notes_on_the_results": {"doubts": ["Rh(cyclo[CCHCHCHCH])(CO)2* has a ligand that touches its Rh only by another atom than the usual C, which is 2.65 Å away.", "Rh(cyclo[CCHCHCHCH])(CO)2* has a ring that lies on the surface, and holds its Rh by only one carbon, so it's well on the way to splitting.", "Rh(cyclo[CCHCHCHCH])(CO)2* on the clean face has a ligand that touches its Rh only by another atom than the usual C, which is 2.71 Å away.", "Rh(cyclo[CCHCHCHCH])(CO)2* on the clean face has a ring that lies on the slab, and holds its Rh by only one carbon, so it's well on the way to splitting."]}, "run_times": ["a search for a fragment's layers with the learned potential PET-MAD (162 atoms): 3,281 s on 16 vCPUs (AMD EPYC).", "anneals by molecular dynamics, and relaxations with a learned potential, and not DFT (118 atoms): 119 s on one shared H100.", "relaxations with a learned potential, and not DFT, 2 runs (118 to 132 atoms): 2 to 4 s each on one shared H100.", "rev-vdW-DF2 relaxation of a slab in our DFT code, 8 runs (118 to 132 atoms): 148 to 1,410 s each on 16 vCPUs (AMD EPYC, Intel Xeon).", "rev-vdW-DF2 single point on a slab in our DFT code, with a search for lower electronic states, 3 runs (118 to 132 atoms): 151 to 2,289 s each on 16 vCPUs (AMD EPYC, Intel Xeon).", "a search for a fragment's poses with the learned potential PET-MAD (114 atoms): 1,484 s on 16 vCPUs (AMD EPYC).", "a search for a fragment's poses among spectators with the learned potential PET-MAD (132 atoms): 496 s on 16 vCPUs (Intel Xeon).", "a run of our DFT code that needed more memory (118 atoms): 938 s on 16 vCPUs (AMD EPYC).", "rev-vdW-DF2 single point on a slab in our DFT code, with a search for lower electronic states (118 atoms): 984 s on 32 vCPUs (Intel Xeon).", "r²SCAN+rVV10 single point on a slab in our DFT code, with a search for lower electronic states, 2 runs (118 to 132 atoms): 517 to 1,158 s each on 16 vCPUs (Intel Xeon).", "optB88-vdW single point on a slab in our DFT code, with a search for lower electronic states, 2 runs (118 to 132 atoms): 86 to 227 s each on 16 vCPUs (AMD EPYC, Intel Xeon).", "RPBE single point on a slab in our DFT code, with a search for lower electronic states, 2 runs (118 to 132 atoms): 252 to 353 s each on 16 vCPUs (Intel Xeon).", "rev-vdW-DF2 force constants of an adsorbate by finite differences in our DFT code, 3 runs (132 atoms): 836 to 1,504 s each on 16 vCPUs (AMD EPYC)."]}